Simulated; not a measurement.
{"formula": "MgSbAsO6", "space_group": "P-31c", "property": "relaxed structure and formation energy", "method": {"name": "r²SCAN", "program": "dft", "known_error": "On oxides and halides in our tests, it missed measured formation enthalpies by 0.07 eV per atom and volumes by 1% on average. Its competing phases and elements may have used any of our builds. Put on one zero, their energies agreed within 0.13 meV per atom in nine of ten, but about one magnetic run in fifty ended in another state."}, "notes": ["A learned potential took the relaxation's first steps, and DFT finished it. No distortion of lower symmetry was looked for, except any that an order of spins or orbitals brings, so the crystal may be unstable against one.", "The values with spin–orbit coupling rest on a further run, with no atom moved. All the others leave it out.", "The hull is built from a list of measured and predicted phases of these elements, in the same method. Most of those were relaxed by a learned potential and then loosely by DFT, which in a few left the potential's cell as it was.", "Our list of phases has no other structure of this formula, so none was compared.", "The gap in r²SCAN is typically 20 to 30% too narrow, by our tests."], "values": {"formation_energy_eV_per_atom": -1.811, "energy_above_hull_meV_per_atom": 51, "cohesive_energy_eV_per_atom": 4.5, "band_gap_eV": 3.45, "gap_is_direct": false, "least_direct_gap_eV": 3.55, "density_g_per_cm3": 5.42, "volume_Å3_per_atom": 10.79, "magnetic_order": "none", "formation_energy_with_spin_orbit_eV_per_atom": -1.806, "band_gap_with_spin_orbit_eV": 3.45, "least_direct_gap_with_spin_orbit_eV": 3.55, "dimensions_of_bonding": 3, "is_polar": false, "nearest_neighbours_Å": {"As–O": 1.84, "Sb–O": 1.98, "Mg–O": 2.16}, "neighbours": {"Mg": "6 O at 2.16 Å [MgO₆ octahedron]", "Sb": "6 O at 1.98 Å [SbO₆ octahedron, angles 79 to 95°]", "As": "6 O at 1.84 Å [AsO₆ octahedron]", "O": "1 As at 1.84 Å, 1 Sb at 1.98 Å and 1 Mg at 2.16 Å"}, "shortest_distances_of_other_pairs_Å": {"Mg–Sb": 3.66}, "lowest_mixture_of_other_formulas": [{"formula": "MgAs2O6", "space_group": "P-31m", "share_of_atoms": 0.5, "formation_energy_eV_per_atom": -1.771, "structure_is_by_analogy": true}, {"formula": "MgSb2O6", "space_group": "P4_2/mnm", "share_of_atoms": 0.5, "formation_energy_eV_per_atom": -1.954, "structure_is_from": "the Materials Project"}], "energy_above_that_mixture_meV_per_atom": 51}, "structure": {"cell": {"a": 4.981, "c": 9.041}, "sites": [["Mg", "2b", 0, 0, 0], ["Sb", "2c", "1/3", "2/3", 0.25], ["As", "2d", "2/3", "1/3", 0.25], ["O", "12i", 0.0216, 0.3677, 0.6354]], "relaxed_in": "r²SCAN", "before_relaxation": {"source": "a calculated one from the Alexandria database", "space_group": "P-31c", "cell": {"a": 5.048, "c": 9.194}, "sites": [["Mg", "2b", 0, 0, 0], ["Sb", "2c", "1/3", "2/3", 0.25], ["As", "2d", "2/3", "1/3", 0.25], ["O", "12i", 0.0207, 0.3674, 0.6351]]}}, "notes_on_the_results": {"notes": ["Through its 6 O, Mg shares corners with 6 Sb and 6 As. Through its 6 O, Sb shares edges with 3 As, and corners with 6 Mg. Through its 6 O, As shares edges with 3 Sb, and corners with 6 Mg.", "The formation energy is relative to hcp Mg, rhombohedral Sb, black As (not its usual form) and O₂ molecules.", "No moments survive from a start with parallel spins.", "The band gap is indirect, from a point near k = (0.61, −0.31, 0.41) to Γ. The least direct gap lies at Γ. Here k is in the reciprocal axes of the conventional cell."]}, "run_times": {"relaxation_and_ground_state": ["The learned potential PET-MAD, first guess at the structure, which DFT may not use (18 atoms): 13 s on 4 vCPUs (AMD EPYC).", "r²SCAN single point, 3 runs (18 atoms): from 8 s (48 k-points) to 15 s (256 k-points) on 4 vCPUs (AMD EPYC), summing to 36 s.", "r²SCAN relaxation (18 atoms, 75 k-points, 6 steps): 15 s on 4 vCPUs (AMD EPYC).", "r²SCAN single point with band energies, 3 runs (18 atoms, 75 k-points): from 8 s (bands at 14 k-points) to 18 s (bands at 55 k-points) on 4 vCPUs (AMD EPYC), summing to 34 s.", "r²SCAN+SOC single point with band energies (18 atoms, 48 k-points, bands at 10 k-points): 11 s on 16 vCPUs (AMD EPYC).", "Together these used 9.5 vCPU-minutes."]}}